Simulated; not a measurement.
{"step": "H2O* + F* → HF* + OH*", "face": "Pt(111)", "about": "Part of a network of reactions for the thermal atomic layer deposition of Pt on itself. The slab was cut from the crystal at rev-vdW-DF2's lattice (a = 3.954 Å), and is 6.8 Å thick, with its lowest 50% of atoms held. In rev-vdW-DF2's tests of this slab with Cl, CO and an adatom, a finer k-mesh than the energies' moved an energy of adsorption by up to 0.02 eV (1.5%), a wider cell (where the site was the same) by 0.03 eV (1.7%), and more held layers by 0.04 eV (2.7%), where the percentages are of those energies' mean size.", "method": "Plane-wave PAW DFT in our DFT code. rev-vdW-DF2 made the structures and vibrations, from starts that learned potentials proposed, and r²SCAN+rVV10, optB88-vdW and RPBE are single points on those structures. optB88-vdW is close kin to rev-vdW-DF2, so their agreement shows little, and RPBE has no dispersion, so it binds large fragments too weakly. A star marks what is adsorbed. Each fragment is alone in its cell on a clean face, where a film that grows is crowded and rough. Energies are electronic, with no zero-point energy unless they say so. The slab is Pt76, with its lowest 38 atoms held, in a cell of 1.29 nm² by 22.5 Å, with a dipole correction. Its k-mesh is 2×2 shifted for structures and 3×3 shifted for energies, which are extrapolated from a Gaussian smearing of 0.2 eV. Each energy had a search for lower electronic states. rev-vdW-DF2's also tested for a magnet, and the other methods have spin only where it found one. Wavenumbers are with the slab held still, so by the reduced mass the stretch of a bond to one of its atoms is too low, by up to about half where that atom is much the lighter. Reactants and products are each at their lowest found, and apart, from runs that aren't among those timed here. Atoms count as bonded within 1.22 times the sum of their covalent radii plus 0.1 Å, and hollows of different stacking aren't told apart.", "search": "The learned potential PET-MAD began 18 scans and 40 guesses with the bonds half made, and refined the lowest, which it also tried at 24 other places. Another learned potential climbed from 32 copies of the lowest tops. DFT tried 1 of the lowest paths, and a lower one may exist. Moves between sites and conformers are taken to be faster than the step. One calculator jumped between all these structures, which is the likely cause of any warning on its trajectory's energy.", "known_errors": ["Against 15 barriers of small molecules on Ru, Rh, Ir and NiAl, derived from measurements (three are those of functionals that match molecular beams, one of them RPBE), the mean absolute error was 0.41 eV (46% of the mean size) in rev-vdW-DF2, 0.50 (55%) in r²SCAN+rVV10, 0.35 (39%) in optB88-vdW and 0.16 (18%) in RPBE. On average rev-vdW-DF2 put the 7 from the gas 0.56 eV (77%) too low, the 5 splittings on the surface 0.29 eV (31%) too low and the 3 recombinations 0.28 eV (22%) too high. In rev-vdW-DF2, 29 differences between them of over 0.2 eV (0.87 on average) were 58% off, and 86% had the right sign. So rev-vdW-DF2 missed our pass mark (0.2 eV and 25%, with differences under 50% off and 85% right in sign). RPBE met it. Trends between faces are barely tested. No measured case had a halogen, a precursor or a large ligand, or was on Mo or a silicide.", "A random 162 steps were searched again on PET-MAD alone, about three times as hard and from another seed. In rev-vdW-DF2 its top was over 0.1 eV lower (about 14% of a typical barrier) in 24, and that much higher in 11. Only 10 of the lower ones were converged saddles that lead to the products, and those were at most 0.5 eV lower.", "As a test of the program alone, VASP made r²SCAN+rVV10 single points on the same structures for 1099 steps of smaller fragments without spin. Its barriers differed from our DFT code's by a mean 0.004 eV (0.6% of their mean size), and by at most 0.03."], "outcome": "The top is a saddle that was converged on DFT's forces, with a negative curvature along its mode. DFT relaxations from its two sides gave the structures before and after it. Those could stop at 0.05 eV/Å, so either may be a shelf and no true minimum. The saddle's mode hardly changes the reacting O–H or H–F distance, so it's mainly another motion, such as a turn, a slide or an approach to the slab.", "top_above_the_reactants_eV": {"rev-vdW-DF2": -0.11, "r²SCAN+rVV10": -0.09, "optB88-vdW": -0.11, "RPBE": 0.01, "range": "0.12 eV, of values near zero (0.02 eV without RPBE)"}, "reaction_energy_eV": {"rev-vdW-DF2": 0.1, "r²SCAN+rVV10": 0.15, "optB88-vdW": 0.13, "RPBE": 0.08, "range": "0.07 eV, 61% of their mean size (0.05 eV without RPBE)", "signs": "agree"}, "rates": {"about": "By transition-state theory, at kT/h over the highest in free energy of the top and the two sides, with no tunnelling, diffusion or count of equivalent paths. Where two fragments meet, a constant is per site, and is to be multiplied by both coverages. The adsorbate's atoms vibrate harmonically on a rigid slab, with imaginary modes and those under 50 cm⁻¹ raised to that, which understates the entropy of what is loosely bound.", "°C": [200, 300, 400], "forward": {"rev-vdW-DF2_zero_point_change_to_the_top_eV": -0.02, "rev-vdW-DF2_prefactor_over_the_top_at_300_°C_per_s": "1.5e+11", "log10_rate_constant_per_s": {"rev-vdW-DF2": [12.7, 12.4, 12.2], "r²SCAN+rVV10": [12.3, 12.2, 12.0], "optB88-vdW": [12.6, 12.4, 12.1], "RPBE": [11.4, 11.3, 11.2], "range": [1.3, 1.1, 1.0], "range_without_RPBE": [0.4, 0.2, 0.2]}}, "backward": {"rev-vdW-DF2_zero_point_change_to_the_top_eV": 0.04, "rev-vdW-DF2_prefactor_over_the_top_at_300_°C_per_s": "8.7e+10", "log10_rate_constant_per_s": {"rev-vdW-DF2": [12.9, 12.4, 12.1], "r²SCAN+rVV10": [13.0, 12.7, 12.4], "optB88-vdW": [13.0, 12.6, 12.3], "RPBE": [11.3, 11.1, 11.0], "range": [1.7, 1.6, 1.4], "range_without_RPBE": [0.1, 0.3, 0.3]}}}, "in_rev-vdW-DF2": {"apart": {"H2O*": "O to 1 Pt", "F*": "F to 1 Pt", "HF*": "no bond to the slab", "OH*": "O to 2 Pt"}, "along_the_path": {"before": {"eV_against_the_top_on_the_structures_mesh": -0.45, "parting_O1–H2_Å": 1.04, "forming_H2–F4_Å": 1.45, "bonded": "O to 1 Pt; F to 1 Pt"}, "top": {"eV_against_the_top_on_the_structures_mesh": 0.0, "parting_O1–H2_Å": 1.47, "forming_H2–F4_Å": 1.0, "bonded": "O to 1 Pt"}, "after": {"eV_against_the_top_on_the_structures_mesh": -0.02, "parting_O1–H2_Å": 1.53, "forming_H2–F4_Å": 0.98, "bonded": "O to 2 Pt"}}, "at_the_top": {"bonds_to_the_slab_Å": {"O1–Pt(s)": [2.12]}, "own_bonds_Å": {"O1–H3": 0.98, "H2–F4": 1.0}, "bader_charge_e": -0.45, "bader_charges_e": {"O1": -1.01, "H2": 0.7, "H3": 0.56, "F4": -0.71}, "work_function_eV": {"clean": 5.95, "with_it": 5.87}, "d_band_centre_of_the_bonded_atoms_when_clean_eV": -2.18, "largest_move_of_a_slab_atom_Å": 0.16, "wavenumbers_cm-1": "84i 68 106 127 345 362 479 749 880 1117 2622 3624", "structure_Å": "O1 0.00 0.00 1.80; H2 0.44 1.28 2.38; H3 -0.26 -0.82 2.27; F4 0.74 2.22 2.47; Pt(s) 1.11 -0.41 0.04"}}, "notes": ["In rev-vdW-DF2, r²SCAN+rVV10, optB88-vdW, RPBE the top lies below the reactants or the products, so the barrier is only the rise to the higher of those."], "notes_on_the_results": {"doubts": ["The minimum just after the top lies 0.25 eV below the products apart, so the way back from there is that much higher.", "The minimum just before the top, with the reactants side by side, lies 0.56 eV below them apart, so the barrier from there is that much higher."]}, "run_times": ["a search for a fragment's poses with the learned potential PET-MAD (79 atoms): 161 s on 16 vCPUs (Intel Xeon).", "a search for a step's saddles with the learned potential PET-MAD (80 atoms): 2,156 s on 16 vCPUs (AMD EPYC).", "rev-vdW-DF2 search for a saddle and its ends in our DFT code, with the learned potential PET-MAD choosing the steps (80 atoms): 419 s on 16 vCPUs (AMD EPYC).", "rev-vdW-DF2 relaxation of a slab in our DFT code (76 atoms): 85 s on 16 vCPUs (Intel Xeon).", "rev-vdW-DF2 single point on a slab in our DFT code, with a search for lower electronic states, 3 runs (76 to 80 atoms): 46 to 482 s each on 16 vCPUs (AMD EPYC, Intel Xeon).", "r²SCAN+rVV10 single point on a slab in our DFT code, with a search for lower electronic states, 2 runs (76 to 80 atoms): 208 to 679 s each on 16 vCPUs (AMD EPYC, Intel Xeon).", "optB88-vdW single point on a slab in our DFT code, with a search for lower electronic states, 2 runs (76 to 80 atoms): 71 to 90 s each on 16 vCPUs (AMD EPYC).", "RPBE single point on a slab in our DFT code, with a search for lower electronic states, 2 runs (76 to 80 atoms): 78 to 213 s each on 16 vCPUs (AMD EPYC, Intel Xeon).", "searches for saddles and their ends with a learned potential, and not DFT (80 atoms): 27 s on one shared H100.", "rev-vdW-DF2 force constants of an adsorbate by finite differences in our DFT code (80 atoms): 678 s on 16 vCPUs (Intel Xeon)."]}